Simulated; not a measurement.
{"formula": "NaMgSb", "space_group": "P4/nmm", "property": "lattice thermal conductivity", "of": {"temperature_K": 300}, "method": {"name": "the phonons' Boltzmann equation with three-phonon, four-phonon and isotope scattering, and wave-like tunnelling between branches, on forces from r²SCAN+rVV10", "program": "The DFT code, phono3py 4.13 and FourPhonon 1.3, with our own scripts for the force constants", "known_error": "In our test of r²SCAN near 300 K on 44 crystals that are bonded in three dimensions, it lay typically 13% above single crystals' measured values and 50% above polycrystals', and one in ten was off by a factor of 2."}, "notes": ["The conductivity is a mean over directions, for the perfect lattice as it is at 0 K, whether or not that survives to this temperature.", "The force constants were fitted to the forces in 108 randomly displaced supercells, with Born charges found by perturbation theory with r²SCAN.", "The strongest bonds set the cubic forces' share, which says little of a loosely held atom.", "The carriers' medians are weighted by the heat that each mode carries, and that of the free path needn't be the product of the other two. These medians follow whichever modes still carry the heat, so more scattering can raise them.", "Branches are counted from the lowest at each wavevector.", "The phonons' mesh has 2,025 wavevectors, and a listed mode's share of the heat is that of all its equivalent wavevectors together. The modes nearest Γ also stand for the longer waves that the mesh misses, so their shares, and those of the lowest frequencies, depend on the mesh. The four-phonon rates are sampled at random, so the lifetime and share of a mode that is scattered mostly that way can be far off.", "Tunnelling between branches is in the conductivity, and is left out of the shares of the heat and of the medians.", "Wavevectors q are in the reciprocal axes of the conventional cell.", "The values leave out spin–orbit coupling.", "The remaining notes are on the crystal's structure and ground state.", "The gap in r²SCAN+rVV10 is typically 20 to 30% too narrow, by our tests.", "With spin–orbit coupling a gap in r²SCAN+rVV10 is usually too narrow, so it needn't be nearer the real one than the gap without."], "structure": {"origin_choice": 2, "cell": {"a": 4.624, "c": 7.598}, "sites": [["Na", "2c", 0.25, 0.25, 0.3586], ["Mg", "2a", 0.75, 0.25, 0], ["Sb", "2c", 0.25, 0.25, 0.7736]], "relaxed_in": "r²SCAN+rVV10", "starting_structure": "a measured one from the Crystallography Open Database"}, "values": {"conductivity_W_per_m_K": 2.8, "conductivity_by_axis_W_per_m_K": {"a": 3.2, "b": 3.2, "c": 1.9}, "isotopically_pure_conductivity_W_per_m_K": 2.8, "conductivity_in_100_nm_grains_W_per_m_K": 2.0, "conductivity_by_axis_within_one_100_nm_grain_W_per_m_K": {"a": 2.4, "b": 2.4, "c": 1.0}, "frequency_below_which_heat_is_carried_in_100_nm_grains_cm-1": {"50%": 58, "90%": 235}, "percent_of_heat_by_the_lowest_three_branches_in_100_nm_grains": 71, "lattice_thermal_diffusivity_mm2_per_s": 1.9, "isochoric_heat_capacity_MJ_per_m3_K": 1.46, "heat_carriers": {"median_free_path_nm": 21, "median_speed_km_per_s": 2.2, "median_lifetime_ps": 9.4, "percent_of_heat_capacity_that_carries_half_the_heat": 1.6}, "frequency_below_which_heat_is_carried_cm-1": {"50%": 45, "90%": 226}, "percent_of_heat_by_frequency_cm-1": {"0 to 25": 25, "25 to 50": 30, "50 to 75": 23, "75 to 100": 5, "100 to 125": 1, "125 to 150": 0, "150 to 175": 1, "175 to 200": 1, "200 to 225": 3, "225 to 250": 6, "over 250": 4}, "percent_of_heat_by_branch": {"1": 16, "2": 33, "3": 29, "4": 2, "5": 1, "6": 1, "7 to 18": 17}, "modes_that_carry_the_most_heat": [{"branch": 3, "at": "q = (0, 0, 1/9)", "equivalent_wavevectors": 2, "frequency_cm-1": 19, "speed_km_per_s": 3.8, "lifetime_ps": 220, "percent_of_heat": 5.6}, {"branch": 2, "at": "q = (1/15, 0, 1/9)", "equivalent_wavevectors": 8, "frequency_cm-1": 17, "speed_km_per_s": 2.5, "lifetime_ps": 110, "percent_of_heat": 4.0}, {"branch": 3, "at": "q = (1/15, 0, 0)", "equivalent_wavevectors": 4, "frequency_cm-1": 21, "speed_km_per_s": 4.3, "lifetime_ps": 54, "percent_of_heat": 3.4}, {"branch": 2, "at": "q = (1/15, 1/15, 0)", "equivalent_wavevectors": 4, "frequency_cm-1": 20, "speed_km_per_s": 2.9, "lifetime_ps": 140, "percent_of_heat": 3.4}, {"branch": 3, "at": "q = (1/15, 0, 1/9)", "equivalent_wavevectors": 8, "frequency_cm-1": 26, "speed_km_per_s": 3.8, "lifetime_ps": 27, "percent_of_heat": 2.3}, {"branch": 2, "at": "q = (1/15, 1/15, 1/9)", "equivalent_wavevectors": 8, "frequency_cm-1": 23, "speed_km_per_s": 2.7, "lifetime_ps": 56, "percent_of_heat": 2.2}, {"branch": 3, "at": "q = (2/15, 1/15, 1/9)", "equivalent_wavevectors": 16, "frequency_cm-1": 45, "speed_km_per_s": 3.6, "lifetime_ps": 10, "percent_of_heat": 1.2}, {"branch": 2, "at": "q = (1/15, 0, 0)", "equivalent_wavevectors": 4, "frequency_cm-1": 10, "speed_km_per_s": 2.1, "lifetime_ps": 73, "percent_of_heat": 1.1}], "heat_capacity_weighted_anharmonic_linewidth_percent_of_frequency": 3.2, "that_linewidth_without_four_phonon_scattering_percent": 1.6, "cubic_forces_at_classical_thermal_displacements_percent_of_harmonic": 21, "four_phonon_percent_of_heat_carrying_phonons_scattering": 17, "tunnelling_percent_of_conductivity": 3}, "ground_state": {"method": "r²SCAN+rVV10", "program": "dft", "energy_above_hull_meV_per_atom": 0, "magnetic_order": "none"}, "notes_on_the_results": {"notes": ["The conductivity would be 30% higher without four-phonon scattering, and 1% lower in the relaxation-time approximation.", "Our own correction for the longest sound waves, which phono3py's mesh samples poorly, gives 10% of the conductivity.", "The grains' walls are taken to scatter every phonon. The conductivity in grains includes 0.09 W/(m K) of tunnelling, which was calculated again with the walls' scattering added to the modes' widths. The values by axis within one grain include tunnelling.", "Tunnelling isn't calculated again for the mean values without four-phonon scattering and with one isotope of each element, but is held at 0.09 W/(m K).", "By the fitted force constants, the lowest optical mode at Γ is 82 cm⁻¹, moving the atoms mostly perpendicular to c, with 79% of its kinetic energy on Sb and 19% on Na; and the lowest mode of the waves that double the cell, at Z, is 30 cm⁻¹, moving the atoms mostly perpendicular to c, with 79% of its kinetic energy on Sb and 16% on Mg. Under 40 cm⁻¹ the fit can be off by tens of cm⁻¹, and can hide a weak instability. A mode can be low because its atoms are heavy, so these shares needn't show which atom is held most loosely.", "A separate calculation of its harmonic spectrum, by frozen waves, found no imaginary mode at its own wavevectors."]}, "run_times": {"this_property": ["Drawing of randomly displaced supercells: 1 s on 4 vCPUs (Intel Xeon).", "r²SCAN+rVV10 single point, 76 runs: from 5 s (30 atoms, 2×2×2 k-mesh) to 20 s (30 atoms, 3×3×3 k-mesh) on 16 vCPUs (AMD EPYC), summing to 9.9 min.", "r²SCAN+rVV10 single point, 36 runs: from 10 s (18 atoms, 12 k-points) to 17 s (24 atoms, 2×2×2 k-mesh) on 4 vCPUs (AMD EPYC), summing to 7.9 min.", "r²SCAN DFPT permittivity and Born charges with their ground state (6 atoms, 96 k-points, 486-point k-mesh for the density and further k-points of its own for the field's response): 71 s on 4 vCPUs (AMD EPYC).", "phono3py and FourPhonon, phonon Boltzmann transport with three-phonon scattering and randomly sampled four-phonon processes, after a fit of force constants to given forces (6 atoms, 2,025 three-phonon q-points): 4.0 min on 16 vCPUs (AMD EPYC).", "Together these used 4.3 vCPU-hours."]}}